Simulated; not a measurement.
{"material": "amorphous Ti₆₂Ta₃₈ oxide", "family": "optical oxide films and glasses", "design": {"base": "Ta", "second": "Ti", "second_percent": 62, "third": null, "third_percent": 0, "fourth": null, "fourth_percent": 0}, "nominal_atomic_percent": {"O": 68.65, "Ta": 11.91, "Ti": 19.44}, "method": "One cell of this glass, which learned potentials quenched from the melt and DFT then relaxed. One cell's values scatter about the glass's. Springs kept the hot anions from pairing. So fast a quench leaves more disorder than a real glass has, and the composition may really crystallise or unmix. VASP then calculated the cells in r²SCAN+rVV10 at one k-point, without spin. A cell counts as relaxed if no force is over 0.15 eV/Å. A learned potential proposes how the ions follow a strain or a field, and directions in which it slides are pinned. That can leave one cell's modulus a fifth too high. The moduli are Voigt's averages, an upper bound. Neighbours are counted within 1.32 times the cation's usual distance to its three nearest anions, and their means are over the cations. The mean bond length averages each kind of bond's median. The formation energy is from the elements' crystals and molecules, whose runs had their own cutoff and k-meshes, with no correction. The electrons' responses are plain r²SCAN's. The spectrum is of independent electrons on a finer mesh, with the empty bands raised by HSE06's shift. Tauc's line is fitted where α is 30,000 to 200,000 per cm, and no gap is given where it ends well below the cells' lowest transitions. The index is at 633 nm, from ε∞ in a finite field, with that spectrum's dispersion.", "check_against_measurements": {"summary": "Against measurements on dense films and bulk glasses of oxides and oxynitrides, this method's mean error, and its root-mean-square error in a change, were: density 1% low and 5% (45 cases); Young's modulus 18% low and 21% (29 cases); index 1% high and 3% (34 cases); dielectric constant κ 3% low and 37% (76 cases); Tauc gap 13% low and 23% (31 cases, and 1 with no value). Over amorphous materials of all sorts, they were 1% high and 2% for 50 bond lengths, and 1% high and 13% for 53 coordination numbers. No formation energy or thermal conductivity was compared.", "properties": {"density": {"bar": "met", "least_change_taken_as_resolved": "12%"}, "Young's modulus": {"bar": "missed, with an error in a change of 21% (23% among films), against a bar of 11% and 64% for predicting no change", "least_change_taken_as_resolved": "26%"}, "refractive index": {"bar": "missed, with an error in a change of 4.1% among films, against a bar of 3.5% and 19% for predicting no change", "least_change_taken_as_resolved": "7%"}, "dielectric constant κ": {"bar": "missed, with an error in a change of 37% (45% among films), against a bar of 15% and 90% for predicting no change", "least_change_taken_as_resolved": "57%"}, "Tauc gap": {"bar": "missed, with an error in a change of 23%, against a bar of 9% and 39% for predicting no change", "least_change_taken_as_resolved": "26%"}, "mean bond length": {"bar": "missed, with an error in a change of 2.7% among films, against a bar of 2% and 22% for predicting no change", "least_change_taken_as_resolved": "4%"}, "mean coordination number": {"bar": "missed, with an error in a change of 13% (15% among films), against a bar of 10% and 69% for predicting no change", "least_change_taken_as_resolved": "17%"}}}, "atoms_in_the_cell": {"O": 68, "Ta": 12, "Ti": 19}, "density_g_per_cm3": 5.713, "youngs_modulus_gpa": 107.392, "mean_coordination": 5.613, "mean_bond_length_angstrom": 1.937, "formation_energy_ev_per_atom": -3.155, "bulk_modulus_gpa": 90.071, "shear_modulus_gpa": 41.264, "failures": [], "structure_from_the_learned_potential": {"cubic_cell_side_angstrom": 10.686, "positions_angstrom": {"O": [[6.813, 6.452, 2.568], [1.089, 3.574, 2.72], [8.569, 0.019, 4.258], [7.299, 7.891, 7.783], [5.42, 1.01, 8.535], [9.095, 8.633, 9.769], [1.928, 1.346, 4.57], [7.281, 10.371, 9.509], [4.906, 4.798, 7.198], [4.217, 2.256, 4.03], [6.42, 2.838, 7.417], [8.41, 4.648, 3.524], [4.385, 6.988, 3.415], [3.206, 4.694, 2.899], [0.97, 8.951, 9.094], [6.215, 7.11, 5.589], [0.148, 9.392, 4.114], [5.401, 3.572, 9.776], [1.037, 9.394, 1.272], [1.919, 7.09, 2.764], [5.182, 0.809, 0.512], [7.384, 5.329, 8.7], [1.635, 4.334, 0.061], [10.468, 5.488, 2.353], [7.889, 2.582, 9.846], [10.608, 0.569, 6.114], [8.82, 2.413, 7.087], [1.019, 6.916, 5.122], [1.354, 6.034, 7.512], [3.435, 2.316, 9.561], [5.752, 5.995, 0.312], [2.93, 9.031, 4.345], [4.063, 9.245, 9.126], [8.292, 5.191, 0.643], [7.619, 10.672, 7.045], [9.73, 8.601, 6.769], [9.153, 2.827, 1.54], [0.775, 6.762, 0.391], [9.468, 0.651, 8.868], [0.489, 1.875, 10.635], [3.495, 6.012, 0.947], [5.651, 4.767, 4.007], [9.1, 7.943, 1.357], [9.744, 2.485, 4.407], [8.737, 0.065, 0.895], [8.773, 7.146, 4.139], [3.752, 8.544, 1.045], [2.085, 4.032, 5.378], [0.347, 3.313, 8.123], [2.505, 0.096, 10.422], [2.915, 10.658, 2.575], [6.598, 1.46, 2.588], [7.041, 2.567, 4.873], [0.231, 0.949, 2.521], [7.481, 5.05, 6.05], [10.001, 4.629, 5.898], [3.496, 6.887, 6.248], [2.842, 6.873, 9.379], [1.519, 1.095, 8.282], [5.051, 6.855, 8.528], [3.908, 1.789, 6.522], [6.94, 9.342, 2.262], [5.273, 10.535, 4.658], [2.881, 10.107, 6.723], [2.797, 4.042, 8.056], [2.949, 2.291, 1.425], [5.452, 3.674, 1.71], [6.105, 8.6, 10.573]], "Ta": [[4.377, 7.354, 10.349], [4.93, 5.615, 2.241], [4.554, 2.884, 7.907], [3.438, 0.379, 5.191], [6.32, 6.175, 7.295], [1.761, 0.788, 1.344], [10.228, 7.959, 5.061], [8.43, 9.272, 8.032], [6.837, 10.636, 3.566], [9.267, 1.634, 0.096], [2.332, 10.08, 8.641], [8.724, 6.23, 2.105]], "Ti": [[0.121, 8.284, 0.058], [2.526, 8.807, 2.319], [2.514, 3.189, 3.896], [10.349, 0.588, 4.259], [1.7, 5.396, 1.68], [6.911, 4.592, 10.202], [7.046, 6.002, 4.477], [1.718, 3.109, 9.483], [10.502, 1.5, 7.602], [9.924, 3.615, 2.956], [5.848, 2.919, 3.6], [8.515, 3.45, 5.654], [5.421, 10.36, 9.81], [7.771, 9.166, 0.524], [0.884, 4.539, 6.731], [4.535, 2.475, 0.482], [2.917, 7.249, 4.596], [7.351, 1.472, 8.155], [3.21, 5.968, 7.82]]}}, "structure_relaxed_by_dft": {"cubic_cell_side_angstrom": 10.661, "positions_angstrom": {"O": [[6.816, 6.423, 2.546], [1.094, 3.555, 2.724], [8.58, 10.65, 4.256], [7.252, 7.882, 7.749], [5.398, 1.025, 8.521], [9.047, 8.603, 9.741], [1.881, 1.358, 4.55], [7.258, 10.352, 9.507], [4.875, 4.787, 7.162], [4.198, 2.225, 4.003], [6.41, 2.847, 7.375], [8.394, 4.615, 3.515], [4.397, 6.96, 3.417], [3.213, 4.669, 2.89], [0.952, 8.953, 9.066], [6.193, 7.102, 5.555], [0.201, 9.376, 4.086], [5.389, 3.57, 9.747], [1.016, 9.39, 1.256], [1.929, 7.064, 2.778], [5.181, 0.805, 0.523], [7.377, 5.322, 8.66], [1.626, 4.322, 0.086], [10.453, 5.456, 2.372], [7.869, 2.577, 9.805], [10.582, 0.536, 6.122], [8.809, 2.406, 7.083], [1.029, 6.903, 5.131], [1.324, 6.033, 7.516], [3.42, 2.319, 9.541], [5.747, 5.973, 0.313], [2.928, 9.004, 4.352], [4.056, 9.221, 9.077], [8.297, 5.187, 0.614], [7.59, 0.002, 7.029], [9.707, 8.574, 6.746], [9.112, 2.819, 1.535], [0.766, 6.76, 0.415], [9.453, 0.631, 8.861], [0.489, 1.872, 10.62], [3.49, 5.995, 0.943], [5.659, 4.739, 3.993], [9.088, 7.933, 1.358], [9.72, 2.466, 4.418], [8.743, 0.046, 0.904], [8.768, 7.119, 4.112], [3.713, 8.541, 1.042], [2.084, 4.052, 5.376], [0.327, 3.319, 8.117], [2.507, 0.099, 10.396], [2.9, 10.634, 2.606], [6.608, 1.449, 2.574], [7.026, 2.523, 4.862], [0.218, 0.97, 2.502], [7.456, 5.045, 6.03], [9.967, 4.62, 5.877], [3.5, 6.89, 6.254], [2.811, 6.894, 9.355], [1.525, 1.134, 8.279], [5.037, 6.807, 8.535], [3.889, 1.793, 6.486], [6.919, 9.315, 2.26], [5.268, 10.502, 4.657], [2.853, 10.106, 6.689], [2.773, 4.04, 8.042], [2.954, 2.292, 1.425], [5.458, 3.659, 1.702], [6.069, 8.573, 10.541]], "Ta": [[4.363, 7.337, 10.334], [4.937, 5.592, 2.231], [4.529, 2.877, 7.869], [3.42, 0.359, 5.122], [6.295, 6.164, 7.265], [1.761, 0.804, 1.343], [10.219, 7.95, 5.038], [8.408, 9.254, 8.002], [6.842, 10.606, 3.576], [9.241, 1.623, 0.093], [2.328, 10.068, 8.61], [8.728, 6.215, 2.088]], "Ti": [[0.105, 8.27, 0.041], [2.483, 8.784, 2.311], [2.499, 3.183, 3.899], [10.362, 0.587, 4.253], [1.704, 5.359, 1.684], [6.912, 4.583, 10.164], [7.041, 6.002, 4.454], [1.707, 3.102, 9.455], [10.477, 1.489, 7.589], [9.895, 3.584, 2.958], [5.839, 2.894, 3.587], [8.483, 3.441, 5.654], [5.4, 10.33, 9.792], [7.746, 9.149, 0.532], [0.871, 4.538, 6.724], [4.542, 2.475, 0.471], [2.929, 7.222, 4.589], [7.316, 1.488, 8.139], [3.188, 5.967, 7.813]]}}, "run_times": ["melt and quench on the learned potential PET-MAD-S 1.6 (99 atoms): 8,583 s on 4 vCPUs (AMD EPYC).", "r²SCAN+rVV10 relaxation in VASP, 6 runs (99 to 102 atoms): 560 to 1,767 s each on 16 vCPUs (AMD EPYC).", "r²SCAN response to a field in VASP, 4 runs (99 to 102 atoms): 986 to 2,922 s each on 16 vCPUs (AMD EPYC, Intel Xeon).", "r²SCAN+rVV10 force constants in VASP, 4 runs (99 to 102 atoms): 623 to 1,098 s each on 16 vCPUs (AMD EPYC).", "r²SCAN+rVV10 elastic constants in VASP, 6 runs (99 to 102 atoms): 1,019 to 1,779 s each on 16 vCPUs (AMD EPYC, Intel Xeon).", "HSE06 levels in VASP, 4 runs (99 to 102 atoms): 227 to 350 s each on 16 vCPUs (AMD EPYC, Intel Xeon).", "r²SCAN optical spectrum in VASP, 4 runs (99 to 102 atoms): 631 to 939 s each on 16 vCPUs (AMD EPYC).", "melt and quench on the learned potential PET-MAD-S 1.6 (with VASP's single points, to correct its pressure), 5 runs (99 to 102 atoms): 3,516 to 11,050 s each on 4 vCPUs (AMD EPYC, Intel Xeon)."]}